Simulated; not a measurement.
{"formula": "ZrMn3", "space_group": "R-3m", "property": "magnetocrystalline anisotropy and orbital moments", "method": {"name": "r²SCAN with spin–orbit coupling, in the projected form, by second variation, summed by tetrahedra, without the spins' canting", "program": "dft", "known_error": "On 20 ferromagnetic metals in our tests, given their measured structures and orders, it had the measured easy direction for 16 and the anisotropy constant within a factor of two for 10, but another order can reverse its sign. r²SCAN has no unique form for spins that can tilt. On 60 random magnets with small cells, in the DFT code but with smearing, older PAW data and coarser k-meshes, the spin–orbit part in its multicollinear form, which we trust less, differed from the projected form's by a median of 21%, and had the other sign for 6."}, "notes": ["The anisotropy is for 0 K, and includes the dipolar energy. We haven't tested the orbital moments against measurements.", "The remaining notes are on the crystal's structure and ground state.", "r²SCAN can give a metal moments that are too large, or that the real one lacks, and can choose the wrong order.", "r²SCAN's large moments on Mn made several metals' volumes over 5% too large in our tests."], "caution": "The crystal's structure or ground state is in some doubt; see the notes after the results.", "values": {"anisotropy_constant_MJ_per_m3": 0.36, "anisotropy_energy_meV_per_magnetic_atom": 0.048, "easy_axis": "a", "hard_axis": "[0.50 1 0.53]", "direction_is_clear_of_the_k_point_error": true, "orbital_moments_μB": {"spins along a": {"Zr2": -0.009, "Mn1": 0.006, "Mn2": 0.003, "Mn3": 0.004}, "spins along [0.50 1 −0.06]": {"Zr2": -0.011, "Mn1": 0.005, "Mn2": 0.007, "Mn3": 0.003}}}, "structure": {"cell": {"a": 5.199, "c": 24.655}, "sites": [["Zr", "3a", 0, 0, 0], ["Zr", "6c", 0, 0, 0.1393], ["Mn", "3b", 0, 0, 0.5], ["Mn", "6c", 0, 0, 0.3364], ["Mn", "18h", 0.1623, 0.8377, 0.249]], "relaxed_in": "r²SCAN", "starting_structure": "a calculated one from the Alexandria database"}, "ground_state": {"method": "r²SCAN", "program": "dft", "energy_above_hull_meV_per_atom": 49, "magnetic_order": "antiferromagnetic"}, "notes_on_the_results": {"notes": ["In the calculated order, spins are opposed in all of the Mn2–Mn3 pairs at 2.53 Å and in 2/3 of the Mn3–Mn3 pairs at 2.53 Å. An element's sites are numbered as they come in the structure. The real crystal's pattern can be another.", "Spin–orbit coupling is added to the collinear state by second variation. In r²SCAN the spin moments within atomic spheres are Zr2 ±0.25; Mn1 ±3.19; Mn2 ±3.40; Mn3 ±3.33 and ±3.16 μB.", "The easiest direction is a. Spins along [0.50 1 −0.06] cost 0.048 meV per magnetic atom more, and along [0.50 1 0.53], the hardest, 0.139. The barrier between the first two is K = 0.357 MJ/m³, to within about 0.008 from the k-points and how they are summed. The order has less symmetry than the crystal, and this is for the domain whose spins are reversed by the shortest step along [110] and kept by that along a.", "In meV per magnetic atom, the energy along [0.50 1 −0.06] less that along a is made of +0.0110 from spin–orbit coupling in second variation with smearing, +0.0021 from removing the smearing and +0.0346 from the dipolar fields between the atoms (without a sample's shape). Half the change in each element's spin–orbit energy is Zr +0.0035, Mn +0.0073. That splits what two elements cause together equally between them, and would add up to the first part if second order were exact.", "Orbital moments are means over a site's atoms, projected on orthogonalised (Löwdin) atomic orbitals, in second variation, and positive where parallel to the atom's spin.", "The dipolar part is summed over the spin density of the run without spin–orbit coupling. It leaves out each atom's field on itself, taking an atom to be all the points that lie nearest to it. With touching spheres as the atoms, it would be +0.0329 meV per magnetic atom, in place of +0.0346.", "In its projected form, r²SCAN sees the spin density only along the direction that is being tested, so a tilt of the spins away from that direction has no exchange field. Symmetry lets the spins cant when they lie along some of these directions. The projected form leaves out the energy of that canting, which can exceed the whole anisotropy, and reverse its sign.", "The finest k-mesh has 1,080 points. The directions' energies are summed on it by tetrahedra, which have no smearing but converge more slowly with the k-mesh. The density, the spin and orbital moments and the elements' shares have a Gaussian smearing of 0.1 eV. The PAW data and the cutoff, of 528 eV, are the defaults of the DFT code.", "The remaining notes are on the crystal's structure and ground state.", "In its magnetic order, a distortion strains the crystal by up to 1.2% and shifts atoms by up to 0.09 Å, which is averaged out in the structure that is given."]}, "run_times": {"this_property": ["r²SCAN single point (24 atoms, 135 k-points, spin-polarised): 33 s on 16 vCPUs (Intel Xeon).", "NumPy and SciPy, dipolar sum over the spin density: 9 s on 16 vCPUs (Intel Xeon).", "r²SCAN single point with force-theorem magnetic anisotropy, continued from the converged state (24 atoms, 135 k-points, 1,080-point k-mesh for the non-self-consistent bands, spin-polarised): 8.0 min on 16 vCPUs (Intel Xeon).", "Together these used 2.3 vCPU-hours."]}}